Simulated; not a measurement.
{"formula": "La3BeTiS7", "space_group": "P6_3", "property": "band gap and magnetic moments under pressure", "method": {"name": "r²SCAN, from cells of slightly less and more volume with the shape and atoms relaxed, at 0 K", "program": "dft", "known_error": "In our tests of r²SCAN on nine mostly stiff crystals without moments, the gap's dE/d ln V was on average 1.0 eV from the measured one and its dE/dP 7 meV per GPa, though a soft crystal's error per GPa can be many times that, and those tests say nothing of a magnet's slopes."}, "notes": ["The remaining notes are on the crystal's structure and ground state.", "r²SCAN can choose the wrong magnetic order, or give one to a crystal that really has none."], "caution": "Some of these results are doubtful; see the notes after them.", "values": {"gap_slope_with_pressure_meV_per_GPa": -25.1, "gap_slope_with_log_volume_eV": 1.54, "least_direct_gap_slope_with_log_volume_eV": 1.32, "log_moment_slope_with_log_volume": 2.38, "hydrostatic_bulk_modulus_GPa": 61.4}, "structure": {"cell": {"a": 10.312, "c": 5.852}, "sites": [["La", "6c", 0.1368, 0.3916, 0], ["Be", "2b", "1/3", "2/3", 0.4119], ["Ti", "2a", 0, 0, 0.2741], ["S", "2b", "1/3", "2/3", 0.7673], ["S", "6c", 0.0771, 0.2232, 0.527], ["S", "6c", 0.115, 0.597, 0.2834]], "relaxed_in": "r²SCAN", "starting_structure": "a calculated one from the Materials Project"}, "ground_state": {"method": "r²SCAN", "program": "dft", "energy_above_hull_meV_per_atom": 33, "band_gap_eV": 0.25, "magnetic_order": "antiferromagnetic", "kind_of_order_is_decided_in_this_method": false}, "notes_on_the_results": {"notes": ["With 1% less and more volume (steps of 0.01 in ln V), and the shape and atoms relaxed, in the same magnetic order, the pressure changes by +0.63 and −0.59 GPa, which is a bulk modulus of 61.4 GPa. Each 1% of volume changes a by 0.27% and c by 0.46%.", "The r²SCAN gap changes by −16 meV when squeezed and by +15 meV when stretched, so dE/d ln V is 1.54 eV and dE/dP is −25.1 meV per GPa.", "The least direct gap changes by −13 meV when squeezed and by +13 meV when stretched, so its dE/d ln V is 1.32 eV and its dE/dP is −21.5 meV per GPa.", "The integral of the spin density's size, which is 0.05 μB per atom, changes by −2.44% when squeezed and by +2.32% when stretched, so d ln m/d ln V is 2.38.", "Its elastic constants didn't settle whether the structure is mechanically stable, and these results are for it with its symmetry kept.", "The remaining notes are on the crystal's structure and ground state.", "The magnetic order is undecided, since the states that were compared may fill their orbitals differently.", "In its magnetic order, a distortion shifts atoms by up to 0.01 Å, which is averaged out in the structure that is given.", "Calculated moments can open a gap as narrow as this crystal's in one that is really a metal, as r²SCAN's do in TaSe₂, though a real gap may also be wider."]}, "run_times": {"this_property": ["r²SCAN relaxation in a fixed cell, 9 runs (48 atoms, 48 k-points, spin-polarised): from 92 s (1 step) to 4.9 min (5 steps) on 16 vCPUs (AMD EPYC), summing to 29 min.", "r²SCAN single point with band energies, 3 runs (48 atoms, 48 k-points, bands at 99 k-points, spin-polarised): 6.1 to 6.8 min each on 16 vCPUs (AMD EPYC), summing to 19 min.", "Together these used 13 vCPU-hours."]}}